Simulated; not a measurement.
{"formula": "CeAcN2I", "space_group": "P2_1/m", "property": "orbital make-up of the electronic states", "method": {"name": "r²SCAN+rVV10, with Löwdin's projections of the states", "program": "our DFT code", "known_error": "In our tests on 61 crystals, our DFT code and VASP agreed within 0.05 eV on a centre and 1 point on a share nine times in ten, but another choice of orbitals often changes a share by 10 to 60% of itself, and typically moves a centre by 0.1 eV, or by 0.3 for an early metal's d and 0.7 for a metal's p."}, "notes": ["Our DFT code projects the states on free atoms' orbitals, made orthogonal by Löwdin's method, and our own script averages over energy, so counts and shares are approximate.", "A shell's centre is the mean energy of the middle 80% of its filled states, over all its element's atoms, and its marks are the means around their 10% and 90% points. Its count includes its share of the bonds, so a formally empty shell has one too.", "What a shell has below the lowest energy that is counted, as in the 2s bands of N, O and F, is left out, so its count can be short.", "Energies are from the valence-band top, and states are counted down to −12 eV. A shell may have gaps between its marks, so its centre is a mean and needn't be a level. Weight in a distant band can pull a mark far out, and the centre too.", "The shares of the highest filled and the lowest empty state are means over any states that are degenerate with them. Those within 0.3 eV can differ, since a flatter band nearby can outweigh that state.", "The rest of the states lies in shells that aren't named, such as most elements' outer s, or in no orbital, as between the atoms. Most metals' empty p shells aren't projected on, so their neighbours' counts and shares take in part of that weight.", "The d shells of Ce and Ac are wide enough to take in part of the neighbours' states, so their weight in the filled states can be too high.", "The f shell of Ac is empty in the free atom, so its count is mixed in from other states, and its weight in the filled states depends much on the projection.", "These states are calculated without spin–orbit coupling, which would split Ce 4f and I 5p.", "The remaining notes are on the crystal's structure and ground state.", "The gap in r²SCAN+rVV10 is typically 20 to 30% too narrow, by our tests."], "structure": {"cell": {"a": 7.55, "b": 4.295, "c": 8.307, "beta": 106.72}, "sites": [["Ce", "2e", 0.1305, 0.25, 0.4072], ["Ac", "2e", 0.169, 0.25, 0.9221], ["N", "2e", 0.9874, 0.25, 0.6075], ["N", "2e", 0.9971, 0.25, 0.1406], ["I", "2e", 0.5438, 0.25, 0.7401]], "relaxed_in": "r²SCAN+rVV10", "starting_structure": "a calculated one from the Alexandria database"}, "values": {"filled_shells": {"Ce 5d": {"electrons_per_atom": 1.9, "centre_eV": -2.28, "lower_mark_eV": -7.9, "upper_mark_eV": -1.0}, "Ce 4f": {"electrons_per_atom": 1.0, "centre_eV": -0.86, "lower_mark_eV": -2.1, "upper_mark_eV": -0.2}, "Ac 6d": {"electrons_per_atom": 1.5, "centre_eV": -2.22, "lower_mark_eV": -7.7, "upper_mark_eV": -0.9}, "Ac 5f": {"electrons_per_atom": 0.4, "centre_eV": -1.96, "lower_mark_eV": -8.2, "upper_mark_eV": -0.3}, "N 2p": {"electrons_per_atom": 3.7, "centre_eV": -1.35, "lower_mark_eV": -2.3, "upper_mark_eV": -0.4}, "I 5p": {"electrons_per_atom": 5.2, "centre_eV": -3.19, "lower_mark_eV": -3.9, "upper_mark_eV": -2.0}}, "shares_within_0.3_eV_of_the_valence_band_top_percent": {"N 2p": 64, "Ce 4f": 22, "Ac 5f": 4, "Ce 5d": 3, "Ac 6d": 2, "I 5p": 1, "the rest": 5}, "shares_within_0.3_eV_of_the_conduction_band_bottom_percent": {"Ce 4f": 95, "Ce 5d": 2, "Ac 6d": 1, "N 2p": 1, "the rest": 1}, "shares_of_the_highest_filled_state_percent": {"N 2p": 63, "Ce 4f": 22, "Ac 5f": 4, "Ce 5d": 4, "Ac 6d": 1, "I 5p": 1, "the rest": 4}, "shares_of_the_lowest_empty_state_percent": {"Ce 4f": 91, "Ac 6d": 2, "the rest": 6}}, "ground_state": {"method": "r²SCAN+rVV10", "program": "our DFT code", "energy_above_hull_meV_per_atom": 0, "magnetic_order": "none"}, "run_times": {"this_property": ["Our DFT code, r²SCAN+rVV10 single point with density of states (10 atoms, 96 k-points, 728-point k-mesh for the density of states): 69 s on 16 vCPUs (Intel Xeon)."]}}